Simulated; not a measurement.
{"material": "amorphous Si₇₀Al₃₀ oxynitride with 17% N", "family": "silicate, aluminate and oxynitride glasses", "design": {"Al": 30, "Mg": 0, "Sr": 0, "La": 0, "Y": 0, "Sc": 0, "Ta": 0, "Ti": 0, "nitrogen": 17}, "nominal_atomic_percent": {"Si": 25.88, "Al": 11.09, "O": 52.32, "N": 10.72}, "method": "A learned potential (a NEP fitted to r²SCAN) cooled 16 melts of about 401 atoms from 3951 K at 7 K/ps in LAMMPS. Anions were kept from pairing in the melts, and any percentage of N in the name is of the anions. The densities and neighbours are the potential's, at 300 K, over the 16 that stayed amorphous. The mean coordination counts the anions around a cation, which lie within 2.4 Å of Al and 2.1 Å of Si, or 0.1 Å more for nitrogen. The neighbours are counted in the same way. The rest are means over small cells, which the potential quenched faster. r²SCAN in the DFT code relaxed the atoms without spin, in a cell whose volume the potential had set, and HSE06 was run on the result. A gap lies between a cell's highest filled and lowest empty levels at Γ, so tail and defect states count. The formation energy is from the elements' crystals and O₂ and N₂ molecules, with no correction. The quench is many orders of magnitude faster than any real melt's, and the glass has no hydrogen or pores, so a deposited film may be denser or lighter. This composition may crystallise, unmix or lose nitrogen when it is really melted.", "check_against_measurements": {"summary": "This method's density was compared with 56 measurements on bulk silicate, aluminate and oxynitride glasses, of which 23 were new after the potential's last refit. It was 4% low on average and 11% low at worst, in the only glass with Ta, and a change between two glasses was off by 3.7% (root mean square). Only one glass had Ti, and every one with nitrogen also had Mg, Sr, Sc, Y or La. The number density is the same quantity over the known mean mass, so it has the same errors. No deposited film was compared, and nor was any gap, formation energy or coordination number.", "properties": {"density": {"bar": "met", "least_change_taken_as_resolved": "8%"}, "number density": {"bar": "met", "least_change_taken_as_resolved": "8%"}}}, "density_g_per_cm3": {"mean": 2.523, "standard_error": 0.015}, "atoms_per_nm3": {"mean": 75.48, "standard_error": 0.458}, "mean_coordination": {"mean": 4.061, "standard_error": 0.006}, "formation_energy_ev_per_atom": {"mean": -2.569, "standard_error": 0.018}, "r2scan_gap_ev": {"mean": 3.745, "standard_error": 0.186}, "hse06_gap_ev": {"mean": 4.719, "standard_error": 0.184}, "each_glass_density_g_per_cm3": [2.522, 2.513, 2.586, 2.558, 2.568, 2.466, 2.407, 2.508, 2.499, 2.6, 2.468, 2.575, 2.607, 2.423, 2.568, 2.502], "neighbours": {"Al": {"O": {"number": 3.438, "distance_angstrom": 1.818}, "N": {"number": 0.758, "distance_angstrom": 1.889}}, "Si": {"O": {"number": 3.05, "distance_angstrom": 1.637}, "N": {"number": 0.952, "distance_angstrom": 1.727}}}, "small_cells": {"asked": 6, "relaxed": 6, "with_hse06": 6, "whose_relaxation_ended_early": 0, "with_crystalline_order": 0}, "run_times": ["a learned potential's quench at 7 K/ps in LAMMPS, 4 melts to a run, 4 runs (398 to 403 atoms): 4,149 to 4,191 s each on 4 vCPUs (AMD EPYC).", "a learned potential's quench of 6 small cells in LAMMPS (81 atoms): 197 s on 4 vCPUs (AMD EPYC).", "r²SCAN relaxation, 6 runs (79 to 81 atoms): 24 to 99 s each on 16 vCPUs (Intel Xeon).", "r²SCAN single point, 6 runs (79 to 81 atoms): 8 to 15 s each on 16 vCPUs (Intel Xeon).", "HSE06 single point, 6 runs (79 to 81 atoms): 17 to 40 s each on 16 vCPUs (AMD EPYC, Intel Xeon)."]}